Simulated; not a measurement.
{"formula": "SrCuMnTe3", "space_group": "Cmcm", "property": "a calculation that gave no result", "of": {"calculation": "magnetocrystalline anisotropy", "settings": {"functional": "r2SCAN", "self-consistent": false}}, "method": {"name": "magnetocrystalline anisotropy, for the crystal as relaxed in r²SCAN+rVV10", "program": "dft"}, "notes": ["The remaining notes are on the crystal's structure and ground state.", "r²SCAN+rVV10 can give a metal moments that are too large, or that the real one lacks, and can choose the wrong order."], "structure": {"cell": {"a": 4.226, "b": 13.844, "c": 10.757}, "sites": [["Sr", "4c", 0, 0.2422, 0.25], ["Cu", "4c", 0, 0.5404, 0.25], ["Mn", "4a", 0, 0, 0], ["Te", "4c", 0, 0.9326, 0.25], ["Te", "8f", 0, 0.3619, 0.5441]], "relaxed_in": "r²SCAN+rVV10", "starting_structure": "a calculated one from the Alexandria database"}, "ground_state": {"method": "r²SCAN+rVV10", "program": "dft", "energy_above_hull_meV_per_atom": 73, "magnetic_order": "ferromagnetic"}, "notes_on_the_results": {"notes": ["The anisotropy is not settled, since spin–orbit coupling cants the spins or mixes the levels too strongly for second variation to hold. Second variation gives K = 1.80 MJ/m³, which isn't given as a value. Spin–orbit coupling is added to the collinear state by second variation. In r²SCAN the spin moments within atomic spheres are Cu −0.04, Mn 4.24, Te1 −0.06, Te2 −0.06 μB. The net spin moment gives μ₀M = 0.30 T. The finest k-mesh has 3,888 points, with 173 empty bands and a smearing of 0.1 eV."]}, "run_times": {"this_calculation": ["r²SCAN single point with force-theorem magnetic anisotropy, 3 runs (12 atoms, 144 k-points, spin-polarised): from 97 s to 15 min (3,888-point k-mesh for the non-self-consistent bands) on 16 vCPUs (Intel Xeon), summing to 26 min.", "pymatgen, Ewald sums of magnetic dipoles: 1 s on 4 vCPUs (AMD EPYC).", "Together these used 7.0 vCPU-hours."]}}